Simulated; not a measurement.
{"formula": "TlSbP2S6", "space_group": "P2_1", "property": "Raman spectrum", "method": {"name": "harmonic modes at Γ, from force constants by displacements in r²SCAN+rVV10, and Born charges and Raman tensors by perturbation theory in r²SCAN, with Placzek's formula for a powder's areas at 532 nm and 300 K, off resonance", "program": "The DFT code, with our own scripts for the modes, their symmetries and their areas", "known_error": "In our tests on 40 insulators, half of 110 measured Raman lines were met within 1.4%, and nine in ten within 7%; the line of largest area was the one that is measured strongest in 8 of 10 crystals (whose spectra we took from memory), and no efficiency was set against a measured one."}, "notes": ["Strongest means of largest area. Widths aren't calculated, and a narrow line may stand taller.", "Only a few kinds of bond are examined in naming a mode's motion, so it may also stretch others.", "The vibrations are calculated without spin–orbit coupling, which can shift them with such heavy atoms.", "Stability away from Γ wasn't calculated.", "The remaining notes are on the crystal's structure and ground state.", "The gap in r²SCAN+rVV10 is typically 20 to 30% too narrow, by our tests."], "caution": "Some of these results are doubtful; see the notes after them.", "values": {"lines_allowed_by_symmetry": 57, "strongest_line_cm-1": 289, "strongest_line_percent_of_area": 9, "strongest_line_efficiency_1e-9_per_cm_per_sr": 1500, "total_efficiency_1e-9_per_cm_per_sr": 17000, "lines": [{"frequency_cm-1": 36, "symmetry": "A", "area_percent_of_strongest": null, "kinetic_energy_and_motion": "Tl 72%"}, {"frequency_cm-1": 38, "symmetry": "A", "area_percent_of_strongest": null, "kinetic_energy_and_motion": "Tl 94%"}, {"frequency_cm-1": 39, "symmetry": "B", "area_percent_of_strongest": null, "kinetic_energy_and_motion": "Tl 88%"}, {"frequency_cm-1": 40, "symmetry": "A", "area_percent_of_strongest": null, "kinetic_energy_and_motion": "Tl 77%"}, {"frequency_cm-1": 43, "symmetry": "B", "area_percent_of_strongest": null, "kinetic_energy_and_motion": "Tl 65%, Sb 16%, S 16%"}, {"frequency_cm-1": 54, "symmetry": "B", "area_percent_of_strongest": 16, "kinetic_energy_and_motion": "Tl 61%, S 27%"}, {"frequency_cm-1": 59, "symmetry": "A", "area_percent_of_strongest": 20, "kinetic_energy_and_motion": "Sb 72%, S 18%"}, {"frequency_cm-1": 60, "symmetry": "A", "area_percent_of_strongest": 39, "kinetic_energy_and_motion": "Sb 73%, S 18%"}, {"frequency_cm-1": 72, "symmetry": "B", "area_percent_of_strongest": 32, "kinetic_energy_and_motion": "S 50%, Sb 37%"}, {"frequency_cm-1": 75, "symmetry": "B", "area_percent_of_strongest": 6, "kinetic_energy_and_motion": "S 69%"}, {"frequency_cm-1": 81, "symmetry": "A", "area_percent_of_strongest": 78, "kinetic_energy_and_motion": "S 80%; turns P₂S₆ groups"}, {"frequency_cm-1": 86, "symmetry": "B", "area_percent_of_strongest": 9, "kinetic_energy_and_motion": "S 47%, Sb 37%"}, {"frequency_cm-1": 89, "symmetry": "B", "area_percent_of_strongest": 25, "kinetic_energy_and_motion": "S 53%, Sb 33%"}, {"frequency_cm-1": 90, "symmetry": "A", "area_percent_of_strongest": 31, "kinetic_energy_and_motion": "S 72%, P 21%; shifts P₂S₆ groups"}, {"frequency_cm-1": 100, "symmetry": "A", "area_percent_of_strongest": 25, "kinetic_energy_and_motion": "S 71%, Sb 16%"}, {"frequency_cm-1": 113, "symmetry": "A", "area_percent_of_strongest": 9, "kinetic_energy_and_motion": "S 80%; turns P₂S₆ groups"}, {"frequency_cm-1": 114, "symmetry": "B", "area_percent_of_strongest": 9, "kinetic_energy_and_motion": "S 75%, Sb 23%"}, {"frequency_cm-1": 122, "symmetry": "A", "area_percent_of_strongest": 14, "kinetic_energy_and_motion": "S 81%; bends P₂S₆ groups"}, {"frequency_cm-1": 130, "symmetry": "B", "area_percent_of_strongest": 31, "kinetic_energy_and_motion": "S 75%, Sb 22%"}, {"frequency_cm-1": 135, "symmetry": "A", "area_percent_of_strongest": 31, "kinetic_energy_and_motion": "S 85%; bends P₂S₆ groups"}, {"frequency_cm-1": 140, "symmetry": "B", "area_percent_of_strongest": 14, "kinetic_energy_and_motion": "S 84%; bends P₂S₆ groups"}, {"frequency_cm-1": 147, "symmetry": "B", "area_percent_of_strongest": 10, "kinetic_energy_and_motion": "S 96%; bends P₂S₆ groups"}, {"frequency_cm-1": 154, "symmetry": "A", "area_percent_of_strongest": 50, "kinetic_energy_and_motion": "S 85%; bends P₂S₆ groups"}, {"frequency_cm-1": 154, "symmetry": "B", "area_percent_of_strongest": 20, "kinetic_energy_and_motion": "S 71%, Sb 24%"}, {"frequency_cm-1": 156, "symmetry": "A", "area_percent_of_strongest": 23, "kinetic_energy_and_motion": "S 83%; bends P₂S₆ groups"}, {"frequency_cm-1": 162, "symmetry": "A", "area_percent_of_strongest": 80, "kinetic_energy_and_motion": "S 65%, P 18%, Sb 17%"}, {"frequency_cm-1": 163, "symmetry": "B", "area_percent_of_strongest": 29, "kinetic_energy_and_motion": "S 88%; bends P₂S₆ groups"}, {"frequency_cm-1": 182, "symmetry": "A", "area_percent_of_strongest": 54, "kinetic_energy_and_motion": "S 95%; bends P₂S₆ groups"}, {"frequency_cm-1": 187, "symmetry": "A", "area_percent_of_strongest": 21, "kinetic_energy_and_motion": "S 87%; bends P₂S₆ groups"}, {"frequency_cm-1": 194, "symmetry": "B", "area_percent_of_strongest": 7, "kinetic_energy_and_motion": "S 83%; bends P₂S₆ groups"}, {"frequency_cm-1": 208, "symmetry": "B", "area_percent_of_strongest": 15, "kinetic_energy_and_motion": "S 82%, P 17%; bends P₂S₆ groups"}, {"frequency_cm-1": 219, "symmetry": "B", "area_percent_of_strongest": 14, "kinetic_energy_and_motion": "S 79%, P 18%; bends P₂S₆ groups"}, {"frequency_cm-1": 230, "symmetry": "A", "area_percent_of_strongest": 31, "kinetic_energy_and_motion": "S 81%, P 17%; bends P₂S₆ groups"}, {"frequency_cm-1": 234, "symmetry": "A", "area_percent_of_strongest": 25, "kinetic_energy_and_motion": "S 73%, P 27%; bends P₂S₆ groups"}, {"frequency_cm-1": 238, "symmetry": "B", "area_percent_of_strongest": 3, "kinetic_energy_and_motion": "S 76%, P 23%; bends P₂S₆ groups"}, {"frequency_cm-1": 249, "symmetry": "B", "area_percent_of_strongest": 2, "kinetic_energy_and_motion": "S 69%, P 28%; bends P₂S₆ groups"}, {"frequency_cm-1": 250, "symmetry": "A", "area_percent_of_strongest": 34, "kinetic_energy_and_motion": "S 79%, P 19%; bends P₂S₆ groups"}, {"frequency_cm-1": 271, "symmetry": "B", "area_percent_of_strongest": 6, "kinetic_energy_and_motion": "S 92%; bends P₂S₆ groups"}, {"frequency_cm-1": 273, "symmetry": "A", "area_percent_of_strongest": 12, "kinetic_energy_and_motion": "S 91%; bends P₂S₆ groups"}, {"frequency_cm-1": 289, "symmetry": "A", "area_percent_of_strongest": 100, "kinetic_energy_and_motion": "S 90%; bends P₂S₆ groups"}, {"frequency_cm-1": 290, "symmetry": "B", "area_percent_of_strongest": 31, "kinetic_energy_and_motion": "S 79%, P 19%; bends P₂S₆ groups"}, {"frequency_cm-1": 302, "symmetry": "A", "area_percent_of_strongest": 48, "kinetic_energy_and_motion": "S 73%, P 21%; bends P₂S₆ groups"}, {"frequency_cm-1": 306, "symmetry": "B", "area_percent_of_strongest": 12, "kinetic_energy_and_motion": "S 84%; bends P₂S₆ groups"}, {"frequency_cm-1": 369, "symmetry": "B", "area_percent_of_strongest": 2, "kinetic_energy_and_motion": "S 79%, P 21%; stretches P–P"}, {"frequency_cm-1": 372, "symmetry": "A", "area_percent_of_strongest": 72, "kinetic_energy_and_motion": "S 77%, P 22%; stretches P–P"}, {"frequency_cm-1": 435, "symmetry": "A", "area_percent_of_strongest": 10, "kinetic_energy_and_motion": "S 76%, P 23%; stretches P–S symmetrically"}, {"frequency_cm-1": 437, "symmetry": "B", "area_percent_of_strongest": 3, "kinetic_energy_and_motion": "S 77%, P 22%; stretches P–S symmetrically"}, {"frequency_cm-1": 511, "symmetry": "A", "area_percent_of_strongest": 5, "kinetic_energy_and_motion": "P 66%, S 34%; stretches P–S antisymmetrically"}, {"frequency_cm-1": 520, "symmetry": "B", "area_percent_of_strongest": 2, "kinetic_energy_and_motion": "P 71%, S 28%; stretches P–S"}, {"frequency_cm-1": 534, "symmetry": "A", "area_percent_of_strongest": 2, "kinetic_energy_and_motion": "P 69%, S 31%; stretches P–S"}, {"frequency_cm-1": 537, "symmetry": "B", "area_percent_of_strongest": 2, "kinetic_energy_and_motion": "P 66%, S 34%; stretches P–S antisymmetrically"}, {"frequency_cm-1": 552, "symmetry": "B", "area_percent_of_strongest": 1, "kinetic_energy_and_motion": "P 60%, S 40%; stretches P–S antisymmetrically"}, {"frequency_cm-1": 554, "symmetry": "A", "area_percent_of_strongest": 9, "kinetic_energy_and_motion": "P 60%, S 40%; stretches P–S antisymmetrically"}, {"frequency_cm-1": 588, "symmetry": "A", "area_percent_of_strongest": 30, "kinetic_energy_and_motion": "P 62%, S 38%; stretches P–S antisymmetrically"}, {"frequency_cm-1": 593, "symmetry": "B", "area_percent_of_strongest": "<1", "kinetic_energy_and_motion": "P 63%, S 37%; stretches P–S antisymmetrically"}, {"frequency_cm-1": 655, "symmetry": "B", "area_percent_of_strongest": 3, "kinetic_energy_and_motion": "P 64%, S 36%; stretches P–S antisymmetrically"}, {"frequency_cm-1": 658, "symmetry": "A", "area_percent_of_strongest": 6, "kinetic_energy_and_motion": "P 64%, S 36%; stretches P–S antisymmetrically"}], "optical_modes_by_where_symmetry_allows_them": {"Raman and infrared": "29A + 28B"}, "mean_electronic_permittivity": 6.62}, "structure": {"cell": {"a": 6.592, "b": 7.667, "c": 9.597, "beta": 91.13}, "sites": [["Tl", "2a", 0.1898, 0, 0.006], ["Sb", "2a", 0.3159, 0.7119, 0.4834], ["P", "2a", 0.1939, 0.2917, 0.3259], ["P", "2a", 0.3002, 0.5106, 0.1916], ["S", "2a", 0.0707, 0.7062, 0.7529], ["S", "2a", 0.0897, 0.6964, 0.2291], ["S", "2a", 0.1683, 0.4069, 0.5206], ["S", "2a", 0.3309, 0.4247, 0.0003], ["S", "2a", 0.4123, 0.1014, 0.3245], ["S", "2a", 0.441, 0.0863, 0.6991]], "relaxed_in": "r²SCAN+rVV10", "starting_structure": "a calculated one from the Materials Project"}, "ground_state": {"method": "r²SCAN+rVV10", "program": "dft", "energy_above_hull_meV_per_atom": 0, "magnetic_order": "none"}, "notes_on_the_results": {"notes": ["Its lines under 50 cm⁻¹ aren't counted among the strongest, in the shares or in the efficiencies. They lie close to the laser's own line, and their areas go nearly as the inverse square of an unsure frequency. As calculated, and in percent of the strongest line above 50 cm⁻¹, those areas are 30 at 36, 48 at 38, 9 at 39, 16 at 40 and 10 at 43 cm⁻¹.", "The line at 162 cm⁻¹ is 80% as strong as the strongest, so a small error could make them change places.", "A spectrum might not resolve the strongest and the line at 289.9 cm⁻¹. As one line, they would have an efficiency of 1920 × 10⁻⁹ per cm and steradian, but only vibrations that symmetry makes equal count as one line here.", "In the vibration at 289 cm⁻¹, with the largest move of an atom taken as 0.1 Å, the first-order changes of length include 0.00 to +0.02 Å for P–S (1.96 to 2.08 Å long, and changing most at 2.07) and −0.11 to −0.01 Å for Sb–S (2.56 to 2.84 Å long, and changing most at 2.58).", "For the three strongest lines above 50 cm⁻¹, the sites with at least 15% of the kinetic energy are: S6 (56%) in the A line at 289 cm⁻¹; Sb (17%), S1 (17%) and S3 (16%) in the A line at 162 cm⁻¹; S4 (30%) and S3 (15%) in the A line at 81 cm⁻¹. An element's sites are numbered in the structure's order.", "With a least direct gap of only 2.20 eV in r²SCAN+rVV10, the Raman strengths are rough, and in our test a gap of 1.2 eV gave ZnO the wrong strongest line. They grow fast as a gap narrows, so any error in the gap shows in them, and a laser of 2.33 eV that is near the real gap, or above it, gives other strengths, by resonance.", "Polar modes are given at their transverse frequencies, with only the Raman area that is scattered within about 15 cm⁻¹ of those. Their longitudinal and oblique waves scatter at other frequencies, up to 667 cm⁻¹, and are left out of the lines, the total and the shares."]}, "run_times": {"this_property": ["r²SCAN+rVV10 finite-difference Γ-point phonons with their ground state (20 atoms, 36 k-points): 5.3 min on 16 vCPUs (AMD EPYC).", "r²SCAN DFPT permittivity and Born charges with their ground state (20 atoms, 36 k-points, further k-points of its own for the field's response): 11 min on 4 vCPUs (AMD EPYC 7R43).", "r²SCAN DFPT Raman tensors and χ⁽²⁾ with their ground state (20 atoms, 36 k-points, 120-point k-mesh for the density and further k-points of its own for the field's response): 3.6 min on 16 vCPUs (AMD EPYC).", "Together these used 3.1 vCPU-hours."]}}